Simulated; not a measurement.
{"material": "amorphous SiO₂/largely crystalline HfO₂ with an oxide layer of 50% Ga and 50% Ta", "family": "dipole layers between amorphous silica and largely crystalline hafnia", "design": {"dopant": "Ta", "codopant": "Ga", "share": 50}, "added_cations_1e14_per_cm2": {"Ga": 3.63, "Ta": 3.63}, "method": "Learned potentials made this structure. NEP89 quenched the two films, and PET-MAD relaxed them, and then, with every mass set to 25 u, melted the middle of the stack at 5000 K, held it at 3200 K for 4.5 ps, cooled it to 1400 K in 9 ps and then to 100 K, and relaxed it. r²SCAN at 500 eV (PAW, Γ point, dipole correction) then relaxed it for up to 12 steps, towards 0.12 eV/Å. Atoms tagged 0 stayed where the potentials put them, and those tagged 2 moved as one body. The undoped stacks' and crystalline oxides' values were calculated beforehand in the DFT code, with the same PAW files. A threshold shift is the vacuum step of a blank, which is the same stack with a layer of HfO₂, less this stack's.", "check_against_measurements": "This method missed its check: for six elements, differences between mean shifts were 0.32 V off, where 0.25 was allowed and predicting no change gives 0.44. That supports a large change's direction, and not its size. The other quantities are unchecked. No measured shift was compared for Ga.", "limits": "There is no silicon channel, gate metal or fixed charge, and the layer was put at the interface by hand. The potentials have no explicit long-range electrostatics. PET-MAD's energies favour large dipoles more than r²SCAN's do, so it probably exaggerates differences between layers. The slab's free faces can set its gap. The melt's height is fixed by an assumed volume for each oxide, which the added thickness mostly repeats.", "note": "This is one small glass. Its step scatters from glass to glass by 0.6 to 1.2 V, depending on the layer, so only the mean of many is a prediction. A state's shares are as the DFT code divides it among the atoms, and another division would give other shares.", "zero_of_the_shifts": "The blank only adds HfO₂ to HfO₂, which should shift nothing, yet its vacuum step lies 0.26 ± 0.05 V from that of the stack with no layer, for an unknown cause. So the zero of these shifts is unsure by about that much, and those from the blank were mostly more negative than the measured ones.", "threshold_shift_of_all_cells_V": {"mean": 0.022, "standard_error": 0.058, "cells": 127, "mean_from_the_stack_with_no_layer": 0.29}, "r2SCAN": {"vacuum_step_hafnia_less_silica_eV": -1.053, "slab_gap_eV": 4.001, "highest_filled_state_shares": {"Si": 0.0, "O": 0.95, "Hf": 0.03, "Ta": 0.01, "Ga": 0.01}, "lowest_empty_state_shares": {"Si": 0.0, "O": 0.37, "Hf": 0.12, "Ta": 0.5, "Ga": 0.01}, "threshold_shift_V": 0.432, "largest_force_left_eV_per_angstrom": 0.044, "dopants": {"Ga": {"effective_coordination_number": 4.33, "oxygen_bond_angstrom": 1.873, "share_of_its_oxygens_on_Si": 0.44, "share_of_its_oxygens_on_Hf": 0.56}, "Ta": {"effective_coordination_number": 4.51, "oxygen_bond_angstrom": 1.903, "share_of_its_oxygens_on_Si": 0.26, "share_of_its_oxygens_on_Hf": 0.58}}, "Si_O_Si_bridges": 41, "oxygens_on_one_Si": 14, "O_O_bonds": 0}, "structure_from_the_learned_potentials": {"cell_angstrom": [10.5, 10.5, 30.0], "elements": "Si O O Si Si O O O O Si O O O Si O Si O Si O O O O Si O Si Si Si Si O O Si O O O Si Si Si Si O O O O Si O O O Si O O O O O O O O Si O O O O O O O O O Si O Si O Si O Si O O O Hf O O Hf O Hf Hf Hf O O Hf Hf O Hf O O O Hf O Hf O O O O O Hf Hf O O Hf O Hf O O O O O O Hf Hf O O Hf O O O O O Hf O Hf O O O Hf O Hf O O O Hf Hf O O Hf O O O O O Ta O O O O O O O O Ta O O Ga Ga Ta O O O Ga Ta O O Ga", "tags": "011110101110101011011100011100110011010010000101001111111101111000100001212211212121211222211211112122212211112111122122121122222212211212112121111111111111111111111111", "positions_angstrom": [[6.169, 8.598, 8.847], [0.511, 0.998, 12.292], [9.896, 3.246, 10.048], [9.566, 0.399, 11.948], [7.976, 4.386, 13.535], [3.147, 6.063, 7.088], [4.604, 6.334, 11.781], [7.966, 6.501, 6.344], [5.125, 8.227, 10.12], [8.592, 8.001, 12.534], [7.605, 0.87, 15.967], [3.481, 0.656, 8.507], [8.456, 0.986, 12.988], [1.668, 5.991, 7.778], [9.437, 9.349, 12.241], [1.436, 3.488, 6.479], [5.317, 8.708, 15.203], [1.539, 2.184, 12.714], [7.749, 8.847, 9.038], [8.748, 6.262, 20.686], [5.018, 1.332, 10.521], [2.454, 7.773, 11.323], [9.06, 3.06, 6.824], [9.16, 4.525, 7.469], [2.323, 1.757, 8.695], [10.325, 4.231, 11.305], [5.174, 5.072, 12.57], [1.137, 7.135, 10.564], [2.502, 4.258, 5.466], [5.231, 5.897, 5.688], [8.926, 7.892, 9.739], [9.08, 4.163, 12.373], [0.892, 1.212, 9.217], [1.892, 6.64, 9.258], [4.138, 7.841, 11.404], [0.976, 2.488, 15.81], [6.396, 6.218, 6.832], [4.536, 9.576, 14.087], [6.425, 4.864, 7.769], [9.197, 1.808, 7.858], [6.777, 5.289, 12.879], [5.918, 7.503, 7.687], [6.14, 3.351, 7.192], [2.119, 2.193, 7.143], [5.834, 2.175, 8.261], [2.99, 2.816, 9.786], [3.899, 4.96, 6.115], [5.535, 0.421, 13.808], [10.445, 3.09, 5.884], [4.702, 3.563, 6.443], [4.409, 8.868, 12.622], [3.046, 1.846, 12.242], [0.309, 5.784, 11.067], [1.118, 3.558, 11.992], [4.49, 5.026, 14.056], [3.98, 2.475, 11.072], [4.806, 3.739, 11.698], [9.13, 0.74, 10.411], [7.493, 2.953, 6.309], [5.875, 4.73, 18.306], [8.227, 7.349, 11.101], [10.491, 8.262, 10.167], [1.172, 4.066, 16.398], [9.209, 6.753, 8.676], [0.376, 6.528, 6.857], [5.028, 0.92, 8.926], [9.687, 7.115, 13.37], [9.854, 1.72, 9.34], [5.696, 10.062, 8.426], [9.309, 6.097, 7.227], [1.32, 4.409, 7.838], [4.895, 5.12, 15.607], [7.301, 10.158, 22.717], [6.071, 3.626, 20.827], [2.048, 2.422, 24.482], [5.552, 3.794, 23.007], [1.727, 1.339, 16.608], [1.802, 6.418, 18.334], [3.803, 6.377, 24.11], [2.132, 3.442, 20.861], [2.051, 3.792, 23.009], [5.474, 10.102, 18.981], [9.051, 9.044, 23.01], [5.351, 1.212, 20.375], [5.554, 5.232, 24.533], [7.277, 1.828, 20.521], [0.141, 6.835, 20.485], [7.3, 7.632, 22.525], [0.303, 6.379, 24.11], [0.298, 7.631, 22.525], [9.051, 7.674, 24.483], [1.955, 8.978, 17.365], [2.802, 8.332, 18.919], [5.553, 10.482, 24.532], [9.569, 4.402, 16.716], [8.53, 7.877, 15.889], [7.408, 0.23, 19.002], [9.294, 1.184, 20.288], [2.048, 7.672, 24.485], [1.479, 2.457, 14.286], [2.05, 9.043, 23.011], [7.303, 6.379, 24.109], [3.796, 7.631, 22.526], [10.019, 10.436, 17.889], [0.302, 1.13, 24.107], [0.301, 10.157, 22.719], [0.111, 2.828, 20.197], [6.283, 6.393, 20.072], [4.629, 8.515, 18.03], [8.801, 3.565, 20.877], [0.298, 2.38, 22.523], [5.842, 9.05, 20.768], [8.385, 5.42, 18.017], [8.697, 1.285, 17.667], [7.48, 7.968, 20.394], [9.051, 10.482, 24.533], [3.795, 2.38, 22.524], [7.423, 4.797, 19.842], [0.303, 4.908, 22.72], [2.052, 10.481, 24.534], [8.627, 4.792, 14.956], [5.549, 2.424, 24.478], [7.171, 7.974, 18.315], [5.518, 6.684, 18.122], [2.054, 5.231, 24.534], [3.802, 1.13, 24.108], [9.049, 2.424, 24.479], [3.802, 4.907, 22.719], [5.549, 7.673, 24.481], [9.052, 3.794, 23.007], [9.803, 2.935, 18.309], [7.302, 1.13, 24.106], [3.801, 10.156, 22.72], [1.431, 8.69, 20.446], [9.822, 2.415, 15.905], [5.551, 9.044, 23.009], [3.335, 1.658, 20.416], [7.297, 2.383, 22.522], [5.181, 1.108, 17.586], [10.466, 10.032, 19.749], [9.053, 5.232, 24.533], [9.132, 9.032, 20.973], [7.302, 4.909, 22.717], [9.952, 7.94, 18.915], [1.644, 6.814, 14.96], [2.515, 5.127, 19.716], [10.34, 6.324, 16.587], [7.293, 8.25, 13.405], [0.4, 9.378, 15.087], [2.062, 6.16, 21.104], [5.146, 3.553, 16.105], [7.196, 2.725, 18.603], [3.144, 10.096, 14.646], [7.052, 3.058, 13.933], [7.125, 1.243, 14.238], [3.775, 5.712, 16.626], [6.13, 6.174, 15.965], [8.835, 7.256, 17.632], [1.906, 5.882, 16.521], [5.282, 2.935, 17.892], [3.481, 10.27, 19.569], [3.924, 6.394, 19.366], [1.35, 1.128, 20.073], [1.912, 10.128, 15.962], [10.452, 7.614, 15.02], [0.495, 4.863, 19.633], [3.666, 3.159, 18.953], [6.836, 7.742, 15.09]]}, "structure_after_r2SCAN": {"cell_angstrom": [10.5, 10.5, 30.0], "elements": "Si O O Si Si O O O O Si O O O Si O Si O Si O O O O Si O Si Si Si Si O O Si O O O Si Si Si Si O O O O Si O O O Si O O O O O O O O Si O O O O O O O O O Si O Si O Si O Si O O O Hf O O Hf O Hf Hf Hf O O Hf Hf O Hf O O O Hf O Hf O O O O O Hf Hf O O Hf O Hf O O O O O O Hf Hf O O Hf O O O O O Hf O Hf O O O Hf O Hf O O O Hf Hf O O Hf O O O O O Ta O O O O O O O O Ta O O Ga Ga Ta O O O Ga Ta O O Ga", "tags": "011110101110101011011100011100110011010010000101001111111101111000100001212211212121211222211211112122212211112111122122121122222212211212112121111111111111111111111111", "positions_angstrom": [[6.169, 8.598, 8.847], [0.411, 0.913, 12.305], [9.874, 3.244, 10.019], [9.456, 0.351, 11.923], [7.844, 4.339, 13.441], [3.147, 6.063, 7.088], [4.512, 6.28, 11.666], [7.966, 6.501, 6.344], [5.109, 8.238, 10.115], [8.46, 7.928, 12.484], [7.388, 0.871, 15.873], [3.481, 0.656, 8.507], [8.326, 0.946, 12.929], [1.668, 5.991, 7.778], [9.257, 9.299, 12.172], [1.436, 3.488, 6.479], [5.244, 8.688, 15.195], [1.458, 2.097, 12.695], [7.749, 8.847, 9.038], [8.503, 6.075, 20.572], [4.992, 1.308, 10.521], [2.412, 7.78, 11.31], [9.06, 3.06, 6.824], [9.16, 4.525, 7.469], [2.323, 1.757, 8.695], [10.27, 4.21, 11.295], [5.068, 5.042, 12.494], [1.11, 7.114, 10.561], [2.502, 4.258, 5.466], [5.231, 5.897, 5.688], [8.902, 7.875, 9.741], [8.971, 4.162, 12.294], [0.892, 1.212, 9.217], [1.892, 6.64, 9.258], [4.093, 7.817, 11.37], [0.845, 2.357, 15.752], [6.396, 6.218, 6.832], [4.418, 9.52, 14.082], [6.425, 4.864, 7.769], [9.197, 1.808, 7.858], [6.661, 5.277, 12.811], [5.918, 7.503, 7.687], [6.14, 3.351, 7.192], [2.119, 2.193, 7.143], [5.834, 2.175, 8.261], [2.977, 2.827, 9.762], [3.899, 4.96, 6.115], [5.349, 0.391, 13.749], [10.445, 3.09, 5.884], [4.702, 3.563, 6.443], [4.356, 8.784, 12.63], [2.95, 1.761, 12.169], [0.301, 5.748, 11.055], [1.014, 3.492, 12.025], [4.326, 4.984, 13.946], [3.922, 2.428, 11.056], [4.736, 3.687, 11.664], [9.099, 0.731, 10.377], [7.493, 2.953, 6.309], [5.657, 4.554, 18.174], [8.159, 7.262, 11.044], [10.459, 8.24, 10.189], [1.029, 3.924, 16.366], [9.209, 6.753, 8.676], [0.376, 6.528, 6.857], [5.028, 0.92, 8.926], [9.567, 7.047, 13.302], [9.854, 1.72, 9.34], [5.696, 10.062, 8.426], [9.309, 6.097, 7.227], [1.32, 4.409, 7.838], [4.71, 4.996, 15.5], [7.02, 9.953, 22.58], [5.802, 3.434, 20.687], [1.766, 2.218, 24.346], [5.27, 3.589, 22.871], [1.54, 1.199, 16.591], [1.574, 6.263, 18.271], [3.522, 6.172, 23.974], [1.87, 3.238, 20.737], [1.77, 3.588, 22.873], [5.193, 9.932, 18.838], [8.769, 8.839, 22.873], [5.077, 1.014, 20.26], [5.272, 5.027, 24.397], [6.996, 1.628, 20.396], [-0.101, 6.611, 20.373], [7.018, 7.427, 22.389], [0.022, 6.174, 23.974], [0.017, 7.426, 22.389], [8.769, 7.469, 24.347], [1.678, 8.828, 17.323], [2.562, 8.145, 18.846], [5.271, 10.277, 24.396], [9.406, 4.246, 16.616], [8.376, 7.742, 15.814], [7.124, 0.033, 18.862], [9.022, 1.005, 20.068], [1.767, 7.467, 24.349], [1.471, 2.334, 14.271], [1.769, 8.838, 22.875], [7.021, 6.174, 23.973], [3.514, 7.426, 22.39], [9.75, 10.233, 17.764], [0.02, 0.925, 23.971], [0.02, 9.952, 22.583], [-0.146, 2.638, 20.069], [6.044, 6.205, 19.947], [4.367, 8.319, 17.925], [8.543, 3.362, 20.753], [0.016, 2.176, 22.387], [5.573, 8.86, 20.624], [8.182, 5.22, 17.911], [8.454, 1.11, 17.605], [7.215, 7.789, 20.266], [8.77, 10.277, 24.397], [3.513, 2.176, 22.388], [7.18, 4.609, 19.726], [0.021, 4.703, 22.584], [1.77, 10.276, 24.397], [8.478, 4.719, 14.869], [5.267, 2.219, 24.342], [6.944, 7.769, 18.185], [5.271, 6.504, 18.009], [1.772, 5.026, 24.398], [3.52, 0.925, 23.972], [8.767, 2.219, 24.343], [3.52, 4.702, 22.583], [5.267, 7.468, 24.345], [8.77, 3.59, 22.871], [9.567, 2.758, 18.179], [7.02, 0.925, 23.97], [3.519, 9.952, 22.583], [1.184, 8.494, 20.371], [9.698, 2.315, 15.752], [5.269, 8.84, 22.872], [3.071, 1.47, 20.287], [7.015, 2.178, 22.386], [4.899, 0.953, 17.469], [10.22, 9.826, 19.62], [8.771, 5.027, 24.397], [8.84, 8.891, 20.836], [7.021, 4.704, 22.581], [9.725, 7.75, 18.822], [1.479, 6.723, 14.925], [2.279, 4.93, 19.615], [10.166, 6.174, 16.513], [7.148, 8.133, 13.341], [0.223, 9.287, 15.007], [1.807, 5.938, 21.018], [4.94, 3.418, 15.96], [6.938, 2.541, 18.498], [3.002, 9.965, 14.644], [6.895, 3.024, 13.794], [6.952, 1.213, 14.136], [3.589, 5.578, 16.53], [5.937, 6.053, 15.861], [8.618, 7.054, 17.54], [1.708, 5.74, 16.456], [5.035, 2.779, 17.757], [3.211, 10.08, 19.456], [3.697, 6.177, 19.276], [1.084, 0.932, 19.956], [1.724, 9.996, 15.924], [10.287, 7.52, 14.971], [0.251, 4.666, 19.493], [3.423, 3.004, 18.827], [6.684, 7.629, 15.024]]}, "run_times": ["melt and quench of 2 cells with the learned potential PET-MAD, 64 runs (168 atoms): 1,980 to 5,431 s each on 4 vCPUs (AMD EPYC, Intel Xeon).", "r²SCAN relaxation, 128 runs (168 atoms): 87 to 1,129 s each on 16 vCPUs (AMD EPYC, Intel Xeon).", "HSE06 single point, 4 runs (168 atoms): 411 to 964 s each on 16 vCPUs (AMD EPYC, Intel Xeon)."]}